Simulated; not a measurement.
{"formula": "BaCu(SeO3)2", "space_group": "C2/c", "property": "orbital make-up of the electronic states", "method": {"name": "r²SCAN, with Löwdin's projections of the states", "program": "our DFT code", "known_error": "In our tests on 61 crystals, our DFT code and VASP agreed within 0.05 eV on a centre and 1 point on a share nine times in ten, but another choice of orbitals often changes a share by 10 to 60% of itself, and typically moves a centre by 0.1 eV, or by 0.3 for an early metal's d and 0.7 for a metal's p."}, "notes": ["Our DFT code projects the states on free atoms' orbitals, made orthogonal by Löwdin's method, and our own script averages over energy, so counts and shares are approximate.", "A shell's centre is the mean energy of the middle 80% of its filled states, over all its element's atoms, and its marks are the means around their 10% and 90% points. Its count includes its share of the bonds, so a formally empty shell has one too.", "What a shell has below the lowest energy that is counted, as in the 2s bands of N, O and F, is left out, so its count can be short.", "Energies are from the valence-band top, and states are counted down to −12 eV, or −17 for Ba 5p. A shell may have gaps between its marks, so its centre is a mean and needn't be a level. Weight in a distant band can pull a mark far out, and the centre too.", "The shares of the highest filled and the lowest empty state are means over any states that are degenerate with them. Those within 0.3 eV can differ, since a flatter band nearby can outweigh that state.", "The rest of the states lies in shells that aren't named, such as most elements' outer s, or in no orbital, as between the atoms. Most metals' empty p shells aren't projected on, so their neighbours' counts and shares take in part of that weight.", "The empty d shell of Ba is projected on for the shares, and not for the counts.", "The d shell of Ba is wide enough to take in part of the neighbours' states, so its weight in the filled states can be too high.", "These states are calculated without spin–orbit coupling, which would split Ba 5p and Se 4p.", "The remaining notes are on the crystal's structure and ground state.", "r²SCAN can choose the wrong magnetic order, or give one to a crystal that really has none."], "caution": "The crystal's structure or ground state is in some doubt; see the notes after the results.", "values": {"filled_shells": {"Ba 5p": {"electrons_per_atom": 6.0, "centre_eV": -10.76, "lower_mark_eV": -11.4, "upper_mark_eV": -9.8}, "Cu 3d": {"electrons_per_atom": 9.2, "centre_eV": -2.17, "lower_mark_eV": -4.5, "upper_mark_eV": -0.7}, "Se 4p": {"electrons_per_atom": 2.1, "centre_eV": -5.22, "lower_mark_eV": -7.0, "upper_mark_eV": -1.6}, "O 2p": {"electrons_per_atom": 5.0, "centre_eV": -3.08, "lower_mark_eV": -6.7, "upper_mark_eV": -0.9}}, "shares_within_0.3_eV_of_the_valence_band_top_percent": {"O 2p": 61, "Cu 3d": 33, "Ba 5d": 1, "the rest": 4}, "shares_within_0.3_eV_of_the_conduction_band_bottom_percent": {"Cu 3d": 59, "O 2p": 33, "Se 4p": 1, "Ba 5d": 1, "the rest": 6}, "shares_of_the_highest_filled_state_percent": {"O 2p": 63, "Cu 3d": 32, "Ba 5d": 1, "Se 4p": 1, "the rest": 4}, "shares_of_the_lowest_empty_state_percent": {"Cu 3d": 60, "O 2p": 31, "Se 4p": 2, "Ba 5d": 1, "the rest": 6}}, "structure": {"cell": {"a": 8.155, "b": 5.153, "c": 15.821, "beta": 90.71}, "sites": [["Ba", "4e", 0, 0.0242, 0.25], ["Cu", "4a", 0, 0, 0], ["Se", "8f", 0.1401, 0.494, 0.4098], ["O", "8f", 0.0251, 0.288, 0.0794], ["O", "8f", 0.0423, 0.2114, 0.9033], ["O", "8f", 0.183, 0.4536, 0.3072]], "relaxed_in": "r²SCAN", "starting_structure": "a measured one from the Crystallography Open Database"}, "ground_state": {"method": "r²SCAN", "program": "our DFT code", "energy_above_hull_meV_per_atom": 0, "magnetic_order": "antiferromagnetic"}, "notes_on_the_results": {"notes": ["The highest energy at which Ba 5p holds most of the states is −10.17 eV, and the next band begins 3.30 eV above that.", "The remaining notes are on the crystal's structure and ground state.", "Without a U, the gap in r²SCAN of a compound with moments on an open d shell can be several times too narrow."]}, "run_times": {"this_property": ["Our DFT code, r²SCAN single point with density of states, 2 runs (40 atoms, 45 k-points, 336-point k-mesh for the density of states, spin-polarised): 2.6 to 7.3 min each on 16 vCPUs.", "Of these, the runs added for the analysis of the shells used 42 vCPU-minutes.", "Of these, the runs added for the analysis of the band edges used 2.0 vCPU-hours."]}}